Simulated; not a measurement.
{"material": "amorphous Al₀.₉Ta₀.₁O₁.₁₆N₀.₂₉ on monolayer WS₂", "family": "amorphous insulators on monolayer channels", "design": {"channel": "WS2", "host": "Al", "guest": "Ta", "share": 0.1, "nitrogen": 0.2}, "what": "one periodic stack of amorphous Al₀.₉Ta₀.₁O₁.₁₆N₀.₂₉ and monolayer WS₂, with two interfaces", "formula": "Al51Ta6W12H8N17O70S24", "method": "A stack is periodic, with one perfect trigonal prismatic sheet of 12 formula units between the two faces of a film of the insulator. The film was melted and quenched alone by the learned potential PET-MAD, with every mass set to 25 u, and four hydrogens on each face, which extra anions balance (two H₂O in an oxide). Restraints kept it within 21 Å, the anions apart, and each hydrogen on an anion near its face. That potential, with D3's dispersion, laid the sheet on the film and set the stack's height. Then r²SCAN+rVV10 relaxed its atoms for up to about eight steps at Γ, and r²SCAN at one other k-point lined up the sheet and the film's middle by the potentials at their atoms. The insulator's edges are medians over 6 cells of the glass alone, which PET-MAD quenched and r²SCAN relaxed. They are from PBE0 with 1/ε∞ of exact exchange, in one snapshot of PET-MAD's zero-point and 300 K vibrations. The sheet is cut from the 2H crystal, as r²SCAN+rVV10 relaxes that. Its edges are the free sheet's in HSE06, each moved as spin–orbit coupling moves r²SCAN's. The code is our DFT code, but for the crystal, the spin–orbit shifts and the glass's ε∞, which are VASP's.", "check_against_measurements": {"summary": "This method failed its check, against 20 barriers for holes by photoemission on MoS₂ and WS₂ of one or more layers. A change of insulator was 1.31 eV off (root mean square), where 0.5 was allowed and predicting no change gives 1.28. The values were 1.0 eV off, and the worst, one each of TiO₂ and ZnO, 2.5 eV. Three changes of channel on silica were 0.95 eV off, against 0.57. Six conduction edges by internal photoemission were from 0.4 eV too low to 1.4 eV too high. These figures are from before hydrogen was tethered to the anions in the melt. The channel's gap, which the barrier for electrons subtracts, is unchecked, as are the density, the permittivity and the bonds.", "properties": {}}, "caveats": ["The barriers rest on the dipoles of the film's faces, which the potential and the assumed amount of hydrogen set, and the standard errors leave that out. The potential feels no long-range field, and nothing keeps a film unpolarised. So a stack's barriers are for the film's middle, between faces whose own can differ by 2 eV. An insulator that is grown on a sheet may meet it quite differently, and its screening of the sheet's gap isn't included.", "A stack has a gap if r²SCAN gives it over 0.3 eV at its one k-point. The others are averaged in, and the mean is unsound if they are the majority.", "By our own rule, a cell is partly crystallised if its cations' strongest Bragg peak is over half a perfect crystal's. Glassy ones have 0.15 to 0.4 of it, and some lie between.", "The hybrid's gaps of these glasses can miss those of real films by about 2 eV either way. Silica's is 9.9 eV against a measured 8.9 (Afanas'ev and Stesmans, 2000).", "The quick quench leaves defects in some films, such as molecules of water, or silicon with under four anions."], "against_photoemission": "This very pair wasn't compared. In the check's Al₂O₃ on monolayer WS₂, the barrier for holes is 0.32 eV above one group's measured value. Nitrogen moves the valence edge, and this design may miss by another amount.", "this_stack": {"electron_barrier_ev": 0.875, "hole_barrier_ev": 2.887, "r2scan_gap_at_one_k_point_ev": 2.327}, "mean_of_all_stacks": {"electron_barrier_ev": 1.602, "hole_barrier_ev": 2.16, "percent_with_a_gap": 100.0}, "partly_crystallised": false, "strongest_bragg_peak_of_the_cations": 0.161, "closest_pair_across_without_hydrogen": {"atoms": "S–O", "angstrom": 2.84}, "hydrogens_on_no_anion": 0, "oxygens_with_two_or_more_hydrogens": 0, "quench_ps": 13.8, "structure_from_learned_potential": {"lattice_angstrom": [[10.97, 0.0, 0.0], [-5.485, 9.5, 0.0], [0.0, 0.0, 27.893]], "sites_fractional": [["W", 0.1587, 0.6576, 0.0587], ["S", 0.8241, 0.3247, 0.0021], ["S", 0.8247, 0.324, 0.114], ["W", 0.3244, 0.9909, 0.0581], ["S", 0.9927, 0.6568, 0.0032], ["S", 0.9912, 0.6584, 0.1144], ["W", 0.1574, 0.1573, 0.0577], ["S", 0.8247, 0.824, 0.0016], ["S", 0.8225, 0.8224, 0.1127], ["W", 0.3242, 0.4909, 0.0579], ["S", 0.991, 0.1572, 0.0016], ["S", 0.9908, 0.1577, 0.1131], ["W", 0.4907, 0.8243, 0.058], ["S", 0.1579, 0.4918, 0.002], ["S", 0.1575, 0.49, 0.1141], ["W", 0.4909, 0.3238, 0.0582], ["S", 0.1574, 0.9902, 0.0019], ["S", 0.1565, 0.9909, 0.1135], ["W", 0.6571, 0.657, 0.0573], ["S", 0.3249, 0.324, 0.002], ["S", 0.3237, 0.3237, 0.1138], ["W", 0.8241, 0.9904, 0.0576], ["S", 0.4908, 0.6577, 0.0017], ["S", 0.4917, 0.6577, 0.1136], ["W", 0.6577, 0.1574, 0.0581], ["S", 0.3235, 0.8237, 0.0022], ["S", 0.3248, 0.825, 0.1144], ["W", 0.8248, 0.4905, 0.0584], ["S", 0.4911, 0.1579, 0.0022], ["S", 0.4909, 0.1579, 0.1142], ["W", 0.9908, 0.8238, 0.0579], ["S", 0.658, 0.4897, 0.0026], ["S", 0.6579, 0.4919, 0.1139], ["W", 0.991, 0.3243, 0.0577], ["S", 0.6574, 0.9908, 0.0019], ["S", 0.6586, 0.9907, 0.1139], ["O", 0.9668, 0.4025, 0.2994], ["N", 0.3707, 0.5808, 0.5054], ["O", 0.7759, 0.9612, 0.3034], ["Al", 0.4944, 0.6005, 0.7621], ["Al", 0.1188, 0.5769, 0.3067], ["O", 0.1171, 0.7046, 0.8925], ["Al", 0.747, 0.7481, 0.6931], ["O", 0.8099, 0.8758, 0.7383], ["O", 0.1584, 0.4955, 0.5778], ["O", 0.821, 0.2484, 0.6976], ["Al", 0.9434, 0.0354, 0.3274], ["O", 0.3843, 0.2173, 0.6404], ["O", 0.3895, 0.2898, 0.4923], ["Al", 0.1533, 0.2312, 0.3966], ["O", 0.6845, 0.4532, 0.6492], ["Al", 0.5193, 0.8394, 0.426], ["O", 0.1235, 0.1156, 0.4484], ["Al", 0.7925, 0.4602, 0.5934], ["O", 0.7684, 0.6898, 0.8273], ["O", 0.0469, 0.1639, 0.2752], ["O", 0.6708, 0.2313, 0.3265], ["Al", 0.4046, 0.0299, 0.465], ["Al", 0.3442, 0.1155, 0.3761], ["Al", 0.989, 0.6006, 0.3999], ["Al", 0.5572, 0.0803, 0.356], ["O", 0.8515, 0.5204, 0.8327], ["Al", 0.2729, 0.8386, 0.3845], ["O", 0.666, 0.0308, 0.7552], ["Al", 0.3305, 0.6479, 0.5596], ["O", 0.8605, 0.554, 0.7251], ["Al", 0.1174, 0.1097, 0.7262], ["Al", 0.9668, 0.6528, 0.6758], ["N", 0.8945, 0.8406, 0.483], ["Al", 0.393, 0.1794, 0.7036], ["O", 0.044, 0.475, 0.7634], ["Al", 0.8124, 0.3999, 0.3235], ["O", 0.1842, 0.2145, 0.8259], ["O", 0.9491, 0.7348, 0.3819], ["Al", 0.2105, 0.1972, 0.5046], ["Al", 0.1919, 0.6983, 0.4776], ["O", 0.2608, 0.2021, 0.3595], ["N", 0.5055, 0.1535, 0.4117], ["O", 0.6147, 0.4278, 0.8874], ["O", 0.4326, 0.6903, 0.7118], ["Al", 0.6446, 0.1251, 0.7044], ["N", 0.0206, 0.9022, 0.298], ["N", 0.1473, 0.7268, 0.6974], ["N", 0.2319, 0.0354, 0.2331], ["O", 0.2466, 0.7468, 0.5378], ["O", 0.1215, 0.3015, 0.5063], ["O", 0.0108, 0.2055, 0.3598], ["O", 0.5734, 0.771, 0.7887], ["Al", 0.5478, 0.3117, 0.5108], ["Al", 0.888, 0.7827, 0.5891], ["O", 0.0606, 0.7348, 0.7959], ["Al", 0.1856, 0.854, 0.7515], ["N", 0.0192, 0.6872, 0.4612], ["N", 0.1487, 0.4491, 0.6834], ["O", 0.1011, 0.5089, 0.48], ["Al", 0.4996, 0.8566, 0.746], ["O", 0.3022, 0.4874, 0.7596], ["N", 0.3598, 0.8443, 0.4432], ["O", 0.3086, 0.957, 0.6102], ["Al", 0.9484, 0.5572, 0.7795], ["O", 0.5975, 0.9469, 0.375], ["O", 0.0331, 0.9095, 0.865], ["O", 0.0722, 0.8815, 0.5828], ["O", 0.6609, 0.6189, 0.4544], ["O", 0.2153, 0.9562, 0.4092], ["O", 0.9984, 0.1779, 0.7379], ["Al", 0.7514, 0.8198, 0.8011], ["Ta", 0.9651, 0.7155, 0.8639], ["O", 0.6552, 0.802, 0.6559], ["O", 0.3075, 0.7055, 0.6313], ["N", 0.8299, 0.6197, 0.5554], ["O", 0.8391, 0.4324, 0.3893], ["Al", 0.9922, 0.3348, 0.7185], ["N", 0.852, 0.3419, 0.5552], ["O", 0.4999, 0.9525, 0.6875], ["N", 0.4262, 0.49, 0.6446], ["O", 0.5543, 0.1418, 0.5088], ["O", 0.8018, 0.8785, 0.5682], ["Al", 0.0596, 0.0377, 0.8233], ["O", 0.4537, 0.717, 0.3167], ["Al", 0.8724, 0.7259, 0.3241], ["O", 0.6756, 0.0435, 0.5943], ["N", 0.2984, 0.2639, 0.7282], ["Ta", 0.7204, 0.1551, 0.5397], ["O", 0.5045, 0.7403, 0.5838], ["O", 0.8464, 0.6487, 0.9174], ["Al", 0.6591, 0.4996, 0.8296], ["Al", 0.6536, 0.3484, 0.4107], ["Al", 0.3108, 0.5703, 0.3676], ["N", 0.1654, 0.6481, 0.37], ["Al", 0.7924, 0.9178, 0.5044], ["Al", 0.2215, 0.6052, 0.7341], ["O", 0.2914, 0.996, 0.7054], ["O", 0.8538, 0.5676, 0.3042], ["O", 0.8777, 0.7467, 0.6542], ["Al", 0.2219, 0.8838, 0.5545], ["Al", 0.8338, 0.0441, 0.7577], ["Al", 0.2276, 0.4535, 0.471], ["O", 0.7082, 0.7152, 0.344], ["Al", 0.0372, 0.3953, 0.5332], ["O", 0.9477, 0.9697, 0.1961], ["O", 0.105, 0.9812, 0.7672], ["O", 0.5831, 0.4328, 0.379], ["O", 0.082, 0.0582, 0.6649], ["O", 0.6387, 0.386, 0.7788], ["O", 0.6988, 0.4157, 0.4729], ["O", 0.1852, 0.1567, 0.5668], ["Al", 0.062, 0.3096, 0.3074], ["N", 0.3563, 0.9775, 0.3338], ["Al", 0.6075, 0.5952, 0.3903], ["Al", 0.3109, 0.3436, 0.791], ["O", 0.2168, 0.479, 0.3133], ["O", 0.5717, 0.2384, 0.7091], ["Al", 0.3179, 0.8656, 0.6644], ["N", 0.166, 0.7217, 0.2637], ["Al", 0.636, 0.8325, 0.3342], ["O", 0.6233, 0.8415, 0.4771], ["Al", 0.6647, 0.8799, 0.6007], ["Al", 0.6762, 0.442, 0.7148], ["N", 0.4802, 0.6607, 0.4043], ["Al", 0.5144, 0.3981, 0.6219], ["O", 0.8751, 0.0, 0.8155], ["O", 0.9308, 0.9563, 0.3857], ["Al", 0.1306, 0.5489, 0.6347], ["Al", 0.5242, 0.6494, 0.4715], ["O", 0.8211, 0.0917, 0.505], ["O", 0.4854, 0.478, 0.8086], ["O", 0.6302, 0.5878, 0.7248], ["O", 0.5941, 0.3658, 0.5701], ["Ta", 0.8329, 0.6316, 0.4882], ["Ta", 0.2019, 0.9082, 0.2837], ["Ta", 0.0207, 0.9038, 0.429], ["Ta", 0.2033, 0.0665, 0.6179], ["Al", 0.061, 0.0329, 0.2434], ["O", 0.3231, 0.7986, 0.7669], ["Al", 0.4609, 0.6724, 0.6474], ["O", 0.9618, 0.5432, 0.6284], ["O", 0.2657, 0.9959, 0.5057], ["O", 0.231, 0.4145, 0.4101], ["Al", 0.2934, 0.4098, 0.6919], ["H", 0.1272, 0.6907, 0.2299], ["H", 0.8611, 0.9699, 0.2004], ["H", 0.3032, 0.0827, 0.2067], ["H", 0.4255, 0.6929, 0.2838], ["H", 0.2014, 0.7305, 0.8745], ["H", 0.7535, 0.5601, 0.9155], ["H", 0.5231, 0.4032, 0.8994], ["H", 0.6503, 0.3071, 0.7863]]}, "structure_after_r2scan": {"lattice_angstrom": [[10.97, 0.0, 0.0], [-5.485, 9.5, 0.0], [0.0, 0.0, 27.893]], "sites_fractional": [["W", 0.1383, 0.6381, 0.0608], ["S", 0.8039, 0.3049, 0.0037], ["S", 0.8048, 0.3046, 0.1164], ["W", 0.3041, 0.9711, 0.0601], ["S", 0.9729, 0.6374, 0.0047], ["S", 0.971, 0.6383, 0.1169], ["W", 0.1373, 0.1377, 0.0597], ["S", 0.8044, 0.8047, 0.0034], ["S", 0.8023, 0.8025, 0.1155], ["W", 0.3042, 0.471, 0.0601], ["S", 0.9708, 0.138, 0.0034], ["S", 0.9711, 0.1391, 0.1156], ["W", 0.4712, 0.8047, 0.0602], ["S", 0.1381, 0.4723, 0.0038], ["S", 0.1375, 0.4703, 0.1166], ["W", 0.4709, 0.3043, 0.0602], ["S", 0.1373, 0.9705, 0.0035], ["S", 0.1369, 0.9709, 0.1159], ["W", 0.6372, 0.6375, 0.0595], ["S", 0.3047, 0.3047, 0.0037], ["S", 0.3037, 0.3038, 0.1163], ["W", 0.8044, 0.971, 0.0599], ["S", 0.4702, 0.6379, 0.0036], ["S", 0.4712, 0.6376, 0.1162], ["W", 0.6378, 0.138, 0.0602], ["S", 0.3042, 0.8042, 0.0041], ["S", 0.3051, 0.8054, 0.1168], ["W", 0.8048, 0.4714, 0.0603], ["S", 0.471, 0.1378, 0.0039], ["S", 0.4708, 0.1378, 0.1165], ["W", 0.9704, 0.804, 0.06], ["S", 0.6378, 0.4705, 0.0041], ["S", 0.6375, 0.4716, 0.1163], ["W", 0.971, 0.305, 0.0597], ["S", 0.6374, 0.9713, 0.0039], ["S", 0.6384, 0.9713, 0.1164], ["O", 0.9719, 0.4066, 0.299], ["N", 0.3699, 0.5967, 0.5028], ["O", 0.78, 0.9654, 0.3038], ["Al", 0.4988, 0.6039, 0.7611], ["Al", 0.123, 0.5813, 0.3058], ["O", 0.1184, 0.7043, 0.8932], ["Al", 0.7521, 0.7526, 0.6922], ["O", 0.8157, 0.8806, 0.7372], ["O", 0.1615, 0.5015, 0.5767], ["O", 0.8257, 0.2495, 0.6958], ["Al", 0.9477, 0.0408, 0.3273], ["O", 0.3906, 0.2213, 0.6397], ["O", 0.3969, 0.3, 0.4912], ["Al", 0.1586, 0.2373, 0.3961], ["O", 0.6885, 0.4568, 0.6486], ["Al", 0.5249, 0.8466, 0.4261], ["O", 0.1297, 0.1221, 0.4479], ["Al", 0.7964, 0.4638, 0.5927], ["O", 0.7723, 0.6923, 0.8258], ["O", 0.051, 0.1669, 0.2749], ["O", 0.6746, 0.237, 0.3255], ["Al", 0.4075, 0.0358, 0.4638], ["Al", 0.3496, 0.1218, 0.375], ["Al", 0.9949, 0.6054, 0.4001], ["Al", 0.5624, 0.0861, 0.3554], ["O", 0.8557, 0.5229, 0.8321], ["Al", 0.2789, 0.8452, 0.3842], ["O", 0.6707, 0.034, 0.7539], ["Al", 0.3338, 0.6564, 0.5602], ["O", 0.8649, 0.5569, 0.7243], ["Al", 0.1227, 0.1144, 0.726], ["Al", 0.9707, 0.6561, 0.6752], ["N", 0.9019, 0.847, 0.483], ["Al", 0.398, 0.1825, 0.7028], ["O", 0.0475, 0.4778, 0.7621], ["Al", 0.818, 0.4045, 0.3231], ["O", 0.1886, 0.2164, 0.8247], ["O", 0.953, 0.7391, 0.3825], ["Al", 0.218, 0.2016, 0.5043], ["Al", 0.2022, 0.7003, 0.4775], ["O", 0.264, 0.2062, 0.3585], ["N", 0.5111, 0.1594, 0.4108], ["O", 0.6162, 0.427, 0.8858], ["O", 0.4359, 0.6938, 0.7105], ["Al", 0.6491, 0.1279, 0.7034], ["N", 0.0261, 0.9054, 0.2987], ["N", 0.152, 0.7299, 0.696], ["N", 0.235, 0.0397, 0.2334], ["O", 0.251, 0.7549, 0.5374], ["O", 0.1292, 0.3069, 0.5063], ["O", 0.0159, 0.2117, 0.3595], ["O", 0.5786, 0.7749, 0.7873], ["Al", 0.5538, 0.3178, 0.5098], ["Al", 0.8925, 0.7879, 0.5885], ["O", 0.0639, 0.7375, 0.7948], ["Al", 0.1893, 0.8564, 0.7507], ["N", 0.0281, 0.6942, 0.4615], ["N", 0.1534, 0.4524, 0.6822], ["O", 0.1005, 0.5094, 0.4789], ["Al", 0.5043, 0.8599, 0.7451], ["O", 0.3065, 0.4918, 0.7589], ["N", 0.3651, 0.8509, 0.4429], ["O", 0.3113, 0.9606, 0.6095], ["Al", 0.9526, 0.5601, 0.7789], ["O", 0.603, 0.9534, 0.375], ["O", 0.0377, 0.9109, 0.8641], ["O", 0.076, 0.8882, 0.5816], ["O", 0.6647, 0.6245, 0.4552], ["O", 0.2222, 0.9631, 0.409], ["O", 0.0038, 0.1823, 0.7374], ["Al", 0.7562, 0.8231, 0.8001], ["Ta", 0.9691, 0.7167, 0.8637], ["O", 0.6597, 0.8061, 0.655], ["O", 0.3117, 0.7089, 0.6298], ["N", 0.8345, 0.6249, 0.5547], ["O", 0.8446, 0.4369, 0.3889], ["Al", 0.9967, 0.3382, 0.7172], ["N", 0.8563, 0.3455, 0.5547], ["O", 0.5042, 0.9559, 0.6862], ["N", 0.4299, 0.494, 0.6428], ["O", 0.5569, 0.1463, 0.5078], ["O", 0.8071, 0.8845, 0.5676], ["Al", 0.0632, 0.0397, 0.8229], ["O", 0.4581, 0.7227, 0.317], ["Al", 0.8767, 0.7302, 0.3244], ["O", 0.6794, 0.0495, 0.594], ["N", 0.3045, 0.2689, 0.7275], ["Ta", 0.7236, 0.1595, 0.539], ["O", 0.5104, 0.7469, 0.5825], ["O", 0.8457, 0.6475, 0.9159], ["Al", 0.6628, 0.503, 0.8289], ["Al", 0.6592, 0.3539, 0.4103], ["Al", 0.3181, 0.578, 0.3665], ["N", 0.1705, 0.6546, 0.3693], ["Al", 0.7993, 0.925, 0.5039], ["Al", 0.2264, 0.6083, 0.7333], ["O", 0.2946, 0.9996, 0.7043], ["O", 0.8595, 0.5726, 0.3048], ["O", 0.8823, 0.7507, 0.6533], ["Al", 0.225, 0.8912, 0.5532], ["Al", 0.839, 0.0485, 0.757], ["Al", 0.2305, 0.4577, 0.4703], ["O", 0.713, 0.7198, 0.3441], ["Al", 0.0407, 0.398, 0.5326], ["O", 0.9394, 0.9586, 0.1991], ["O", 0.1098, 0.9849, 0.7665], ["O", 0.5887, 0.4391, 0.3794], ["O", 0.0872, 0.0648, 0.6645], ["O", 0.6431, 0.3904, 0.7779], ["O", 0.7053, 0.421, 0.4724], ["O", 0.193, 0.1639, 0.5667], ["Al", 0.0678, 0.3143, 0.3066], ["N", 0.3628, 0.9837, 0.3334], ["Al", 0.6126, 0.6009, 0.3908], ["Al", 0.315, 0.348, 0.7904], ["O", 0.2219, 0.484, 0.313], ["O", 0.5769, 0.2416, 0.7083], ["Al", 0.3222, 0.8697, 0.6634], ["N", 0.1751, 0.7286, 0.2635], ["Al", 0.6408, 0.837, 0.3349], ["O", 0.6302, 0.8488, 0.4766], ["Al", 0.6699, 0.8864, 0.6002], ["Al", 0.6807, 0.4463, 0.7142], ["N", 0.4872, 0.6686, 0.4041], ["Al", 0.5186, 0.4021, 0.621], ["O", 0.8788, 0.0029, 0.8147], ["O", 0.9361, 0.9628, 0.3858], ["Al", 0.1337, 0.5526, 0.6339], ["Al", 0.5281, 0.6563, 0.4718], ["O", 0.827, 0.0992, 0.5046], ["O", 0.4896, 0.4823, 0.8076], ["O", 0.635, 0.5926, 0.7237], ["O", 0.5988, 0.3698, 0.5692], ["Ta", 0.8403, 0.6383, 0.4878], ["Ta", 0.2067, 0.9134, 0.2837], ["Ta", 0.0266, 0.9096, 0.4285], ["Ta", 0.2082, 0.0714, 0.6177], ["Al", 0.0619, 0.0331, 0.2432], ["O", 0.3278, 0.8029, 0.7658], ["Al", 0.4662, 0.6766, 0.6463], ["O", 0.9654, 0.5474, 0.6275], ["O", 0.2698, 0.006, 0.5048], ["O", 0.2382, 0.421, 0.4095], ["Al", 0.2983, 0.4137, 0.6905], ["H", 0.1577, 0.7039, 0.228], ["H", 0.8528, 0.9586, 0.2044], ["H", 0.3122, 0.0968, 0.2094], ["H", 0.4289, 0.7066, 0.284], ["H", 0.2133, 0.7437, 0.8818], ["H", 0.7536, 0.5582, 0.9145], ["H", 0.5248, 0.4019, 0.8979], ["H", 0.6546, 0.3115, 0.7858]]}, "definitions": "The barrier for holes is the channel's valence edge less the insulator's, and that for electrons is the insulator's conduction edge less the channel's. By our own rule, the glass's valence edge passes over one filled level for every 20 anions, which in oxides usually puts it 0.2 to 0.7 eV under the highest, and with nitrogen can put it further. Its conduction edge passes over up to as many empty levels that are spread over fewer than ten atoms.", "run_times": ["r²SCAN and HSE06 on the channel in our DFT code, 2 runs (3 to 12 atoms): 22 to 28 s each on 16 vCPUs (AMD EPYC, Intel Xeon).", "melt, quench and vibrations of the glass with PET-MAD, 6 runs (123 atoms): 2,243 to 3,190 s each on 4 vCPUs (AMD EPYC).", "r²SCAN relaxation of the glass in our DFT code, 6 runs (123 atoms): 158 to 555 s each on 16 vCPUs (AMD EPYC).", "levels of the glass in our DFT code, once with HSE06 and twice with dielectric-dependent PBE0, 6 runs (123 atoms): 142 to 450 s each on 16 vCPUs (AMD EPYC, Intel Xeon).", "melt and quench of the film with PET-MAD, 16 runs (152 atoms): 901 to 2,633 s each on 4 vCPUs (AMD EPYC, Intel Xeon).", "relaxation of the sheet on the film with PET-MAD and D3, 16 runs (188 atoms): 543 to 1,011 s each on 4 vCPUs (AMD EPYC).", "r²SCAN+rVV10 relaxation of the stack in our DFT code, 16 runs (188 atoms): 51 to 199 s each on 16 vCPUs (AMD EPYC, Intel Xeon)."]}